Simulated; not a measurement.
{"formula": "AgH2Cl4", "space_group": "P-1", "property": "altermagnetism and spin splitting", "method": {"name": "r²SCAN+rVV10", "program": "dft", "known_error": "Its classing of a given order agreed with a second analysis for all 137 antiferromagnets in our tests, so it is as sure as the calculated order and structure."}, "notes": ["These values belong to the calculated collinear order, which may well not be the real one, and another order would have others.", "In the calculated order, spins are opposed in half of the Ag–Ag pairs at 3.59 Å. The real crystal's pattern can be another.", "The remaining notes are on the crystal's structure and ground state.", "Without a U, the gap in r²SCAN+rVV10 of a compound with moments on an open d shell can be several times too narrow.", "r²SCAN+rVV10 can choose the wrong magnetic order, or give one to a crystal that really has none."], "caution": "The crystal's structure or ground state is in some doubt; see the notes after the results.", "structure": {"cell": {"a": 3.589, "b": 6.558, "c": 6.843, "alpha": 65.07, "beta": 86.28, "gamma": 85.17}, "sites": [["Ag", "1a", 0, 0, 0], ["H", "2i", 0.2243, 0.5707, 0.7721], ["Cl", "2i", -0.0331, 0.7333, 0.7276], ["Cl", "2i", 0.5068, 0.7687, 0.235]], "relaxed_in": "r²SCAN+rVV10", "starting_structure": "a calculated one from the Alexandria database"}, "values": {"is_altermagnet": false, "largest_spin_moment_within_a_sphere_μB": 0.37}, "ground_state": {"method": "r²SCAN+rVV10", "program": "dft", "energy_above_hull_meV_per_atom": 21, "magnetic_order": "antiferromagnetic"}, "notes_on_the_results": {"notes": ["It isn't an altermagnet, since a translation takes one spin's atoms to the other's, which makes the two spins' bands the same at every k-point. None of the orders that were searched is one.", "The remaining notes are on the crystal's structure and ground state.", "A non-collinear magnetic order, of which none was calculated, is likely to be lower.", "In its magnetic order, a distortion shifts atoms by up to 0.03 Å, which is averaged out in the structure that is given."]}}